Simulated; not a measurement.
{"formula": "Lu2Ge2O7", "space_group": "C2/m", "property": "band gap under pressure", "method": {"name": "r²SCAN, from cells of slightly less and more volume with the shape and atoms relaxed, at 0 K", "program": "dft", "known_error": "In our tests of r²SCAN on nine mostly stiff crystals without moments, the gap's dE/d ln V was on average 1.0 eV from the measured one and its dE/dP 7 meV per GPa, though a soft crystal's error per GPa can be many times that."}, "notes": ["The remaining notes are on the crystal's structure and ground state.", "The gap in r²SCAN is typically 20 to 30% too narrow, by our tests."], "caution": "Some of these results are doubtful; see the notes after them.", "values": {"gap_slope_with_pressure_meV_per_GPa": null, "gap_slope_with_log_volume_eV": null, "least_direct_gap_slope_with_log_volume_eV": null, "hydrostatic_bulk_modulus_GPa": 139}, "structure": {"cell": {"a": 6.862, "b": 8.99, "c": 4.953, "beta": 102.37}, "sites": [["Lu", "4g", 0, 0.3071, 0], ["Ge", "4i", 0.231, 0, 0.4084], ["O", "2c", 0, 0, 0.5], ["O", "4i", 0.4023, 0, 0.7252], ["O", "8j", 0.2398, 0.1606, 0.211]], "relaxed_in": "r²SCAN", "starting_structure": "a calculated one from the Alexandria database"}, "ground_state": {"method": "r²SCAN", "program": "dft", "energy_above_hull_meV_per_atom": 28, "band_gap_eV": 4.5, "magnetic_order": "none"}, "notes_on_the_results": {"notes": ["With 2% less and more volume (steps of 0.02 in ln V), and the shape and atoms relaxed, the pressure changes by +2.82 and −2.72 GPa, which is a bulk modulus of 139 GPa. Each 1% of volume changes a by 0.20%, b by 0.51% and c by 0.34%, and the angles too.", "The r²SCAN gap changes by +66 meV when squeezed and by −83 meV when stretched. Those make no single slope. The squeezed side alone gives a dE/d ln V of −3.29 eV and the stretched side −4.14, and neither counts as a result.", "The least direct gap changes by +64 meV when squeezed and by −82 meV when stretched. Those make no single slope. The squeezed side alone gives a dE/d ln V of −3.19 eV and the stretched side −4.08, and neither counts as a result.", "The remaining notes are on the crystal's structure and ground state.", "The crystal lies 28 meV per atom above another structure of this formula, one built by analogy with a form of Ho₂Ge₂O₇, in space group Fd-3m.", "Another structure of this formula, a measured one (COD 1563634) in space group P4_12_12, lies 9 meV per atom below the crystal."]}, "run_times": {"this_property": ["r²SCAN relaxation in a fixed cell, 7 runs (11 atoms, 288 k-points): from 10 s (2 steps) to 19 s (5 steps) on 16 vCPUs, summing to 1.9 min.", "r²SCAN single point with band energies, 3 runs (11 atoms, 75 k-points): from 12 s (bands at 75 k-points) to 14 s (bands at 81 k-points) on 4 vCPUs (AMD EPYC), summing to 40 s.", "Together these used 32 vCPU-minutes."]}}